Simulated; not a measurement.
{"formula": "SrAu2Sn", "space_group": "Pnma", "property": "relaxed structure and formation energy", "method": {"name": "r²SCAN", "program": "dft", "known_error": "On alloys and other crystals with few anions or none in our tests, it missed measured formation enthalpies by 0.05 eV per atom and volumes by 1.5% on average. Its competing phases and elements may have used any of our builds. Put on one zero, their energies agreed within 0.13 meV per atom in nine of ten, but about one magnetic run in fifty ended in another state."}, "notes": ["A learned potential took the relaxation's first steps, and DFT finished it. No distortion of lower symmetry was looked for, except any that an order of spins or orbitals brings, so the crystal may be unstable against one.", "The values with spin–orbit coupling rest on a further run, with no atom moved. All the others leave it out.", "The hull is built from a list of measured and predicted phases of these elements, in the same method. Most of those were relaxed by a learned potential and then loosely by DFT, which in a few left the potential's cell as it was.", "In our tests the cohesive energies of 22 transition metals missed by 0.4 eV per atom on average, and a compound carries its elements' errors in proportion.", "The states at the Fermi level are averaged over about 0.1 eV.", "The formation energy is relative to fcc Sr (ferromagnetic in r²SCAN, unlike the real metal; the moments lower that metal by about 8 meV per Sr atom), fcc Au and grey Sn.", "r²SCAN puts grey tin, the reference for Sn, about 0.1 eV per atom too far below white tin, the metal (against the real difference in Mehl et al., arXiv:2010.07168). So a metal's formation energy can be about 0.1 eV too high for each Sn atom, as our fit to measured intermetallics also finds, with a wide scatter. That changes its energy above the hull only where elemental Sn is a competing phase."], "values": {"formation_energy_eV_per_atom": -0.633, "energy_above_hull_meV_per_atom": 30, "cohesive_energy_eV_per_atom": 3.61, "band_gap_eV": 0.0, "states_at_fermi_level_per_eV_per_atom": 0.34, "unenhanced_sommerfeld_coefficient_mJ_per_K2_per_mol_of_atoms": 0.8, "density_g_per_cm3": 9.96, "volume_Å3_per_atom": 25.03, "magnetic_order": "none", "formation_energy_with_spin_orbit_eV_per_atom": -0.631, "band_gap_with_spin_orbit_eV": 0.0, "states_at_fermi_level_with_spin_orbit_per_eV_per_atom": 0.34, "dimensions_of_bonding": 3, "is_polar": false, "nearest_neighbours_Å": {"Au–Sn": 2.72, "Sr–Au": 3.25}, "neighbours": {"Sr": "8 Au (2 at 3.25, 4 at 3.38 and 2 at 3.39 Å) and 5 Sn at 3.45 to 3.85 Å", "Au": "3 Sn (1 at 2.72, 1 at 2.83 and 1 at 3.04 Å), 4 Au (1 at 2.81, 2 at 3.51 and 1 at 3.59 Å) and 4 Sr (1 at 3.25, 2 at 3.38 and 1 at 3.39 Å)", "Sn": "6 Au (2 at 2.72, 2 at 2.83 and 2 at 3.04 Å) and 5 Sr at 3.45 to 3.85 Å"}, "lowest_mixture_of_other_formulas": [{"formula": "SrAu2Sn2", "space_group": "P4/nmm", "share_of_atoms": 0.625, "formation_energy_eV_per_atom": -0.585, "structure_is_from": "the Materials Project"}, {"formula": "SrAu2", "space_group": "Imma", "share_of_atoms": 0.375, "formation_energy_eV_per_atom": -0.793, "structure_is_from": "the Materials Project"}], "energy_above_that_mixture_meV_per_atom": 30}, "structure": {"cell": {"a": 8.398, "b": 7.146, "c": 6.672}, "sites": [["Sr", "4c", 0.0205, 0.25, 0.1637], ["Au", "8d", 0.2023, 0.0532, 0.5642], ["Sn", "4c", 0.3896, 0.25, 0.8464]], "relaxed_in": "r²SCAN", "before_relaxation": {"source": "a calculated one from the Alexandria database", "space_group": "Pnma", "cell": {"a": 8.383, "b": 7.268, "c": 6.723}, "sites": [["Sr", "4c", 0.0193, 0.25, 0.1648], ["Au", "8d", 0.202, 0.0506, 0.5638], ["Sn", "4c", 0.392, 0.25, 0.8419]]}}, "notes_on_the_results": {"notes": ["Learned potentials relaxed some other structures of this formula and put them higher, and DFT didn't calculate them. The nearest is in space group Fm-3m, and is estimated to lie about 100 meV per atom higher.", "The relaxed crystal is itself among the listed phases, one from Alexandria.", "No lower state came from starting with parallel spins."]}, "run_times": {"relaxation_and_ground_state": ["The learned potential PET-MAD, first guess at the structure, which DFT may not use (16 atoms): 11 s on 4 vCPUs (Intel Xeon).", "r²SCAN single point, 2 runs (16 atoms): 24 s (96 k-points, light settings) and 39 s (24 k-points, spin-polarised) on 4 vCPUs (Intel Xeon).", "r²SCAN single point, 3 runs (16 atoms): from 12 s to 29 s (both of those: 96 k-points, spin-polarised, light settings) on 16 vCPUs, summing to 57 s.", "r²SCAN relaxation (16 atoms, 96 k-points, 5 steps): 16 s on 16 vCPUs (AMD EPYC).", "r²SCAN single point with band energies (16 atoms, 120 k-points, bands at 120 k-points): 28 s on 16 vCPUs (AMD EPYC).", "r²SCAN single point with density of states (16 atoms, 54 k-points, 432-point k-mesh for the density of states): 18 s on 16 vCPUs (AMD EPYC).", "r²SCAN+SOC single point with density of states (16 atoms, 54 k-points, 432-point k-mesh for the density of states): 63 s on 16 vCPUs (AMD EPYC).", "Together these used 53 vCPU-minutes."]}}